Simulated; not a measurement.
{"series": "Core levels after adsorption of EtOH on the bare (100) faces of cubic nitrides and carbides", "what_changes": "the compound", "about": "These values are gathered from the members' own records, and the series may have further members that aren't given here. A pair of members is compared in the methods that have both. The methods disagree on it if two put it in opposite orders, each by more than any stated margin, and it's otherwise too close to tell if one is within that margin. Signs are counted likewise. A percentage is null where the mean size is within the margin. Agreement between methods doesn't show that they're right.", "quantities": [{"quantity": "O 1s binding energy from the Fermi level, in eV", "methods_and_checks": ["Plane-wave PAW DFT in VASP 6.6.1, as the difference of total energies with and without a core hole, corrected on a surface for the hole's periodic images. Each functional takes the same structure, which r²SCAN+rVV10 in our DFT code relaxed, mostly from a learned potential's proposal. Each element's binding energies are tied to one measured line, so the functionals' agreement on their size shows little, and it's their changes between members that test them. The runs have a frozen core, and on our test molecules r²SCAN's 2p shifts of Al, Si, P and S were on average 6 to 7% larger than all-electron PySCF's, by up to 0.6 eV, and some metals' were off by as large a share or more. A small shift whose initial- and final-state parts nearly cancel can be off by a larger one. A member with unlike atoms of an element gives the sort that its note names. Unless the quantity names an element, that atom can be of another element from one member to the next, as the one that binds comes first. Outside metals each face has its own zero, its vacuum level, so a change of binding energy between faces includes that of their potentials, and spectra wouldn't show it as it stands. Members can differ in their site and coverage, and their own records have the known errors."], "members": [{"member": "bare TiN(100)", "note": "1s of O in EtOH, bonded to H and C, and to Ti of the surface; its own record has a doubt; its sort is unchecked against measurements. With a hole in every cell the work function is under 2 eV, so the species probably draws too many electrons.", "r²SCAN": 534.26, "RPBE": 534.12, "PBEsol": 534.12}, {"member": "bare cubic TaN(100), distorted", "note": "1s of O in EtOH, bonded to H and C, and to Ta of the surface; its own record has a doubt; its sort is unchecked against measurements. Here the slab is probably too thin or too distorted, so Ta's lines may be off by 0.8 eV, which can be most of a shift, and others are less sure.", "r²SCAN": 534.58, "RPBE": 534.47, "PBEsol": 534.46}], "agreement": {"margin": 0.1, "all methods": {"on_each_member's_sign": {"agree": 2, "disagree": 0}, "on_each_pair's_order": {"agree": 1, "disagree": 0}}, "RPBE against r²SCAN": {"on_each_member's_sign": {"agree": 2, "disagree": 0}, "on_each_pair's_order": {"agree": 1, "disagree": 0}, "mean_difference": -0.125, "mean_absolute_difference_as_percent_of_the_mean_size": 0.0, "mean_absolute_difference_in_changes_between_members_as_percent_of_their_mean_size": 9.4}, "PBEsol against r²SCAN": {"on_each_member's_sign": {"agree": 2, "disagree": 0}, "on_each_pair's_order": {"agree": 1, "disagree": 0}, "mean_difference": -0.13, "mean_absolute_difference_as_percent_of_the_mean_size": 0.0, "mean_absolute_difference_in_changes_between_members_as_percent_of_their_mean_size": 6.2}}}, {"quantity": "shift from free EtOH's O bonded to H and C, in eV", "methods_and_checks": ["Plane-wave PAW DFT in VASP 6.6.1, as the difference of total energies with and without a core hole, corrected on a surface for the hole's periodic images. Each functional takes the same structure, which r²SCAN+rVV10 in our DFT code relaxed, mostly from a learned potential's proposal. Each element's binding energies are tied to one measured line, so the functionals' agreement on their size shows little, and it's their changes between members that test them. The runs have a frozen core, and on our test molecules r²SCAN's 2p shifts of Al, Si, P and S were on average 6 to 7% larger than all-electron PySCF's, by up to 0.6 eV, and some metals' were off by as large a share or more. A small shift whose initial- and final-state parts nearly cancel can be off by a larger one. A member with unlike atoms of an element gives the sort that its note names. Unless the quantity names an element, that atom can be of another element from one member to the next, as the one that binds comes first. Outside metals each face has its own zero, its vacuum level, so a change of binding energy between faces includes that of their potentials, and spectra wouldn't show it as it stands. Members can differ in their site and coverage, and their own records have the known errors."], "members": [{"member": "bare TiN(100)", "note": "1s of O in EtOH, bonded to H and C, and to Ti of the surface; counted from free EtOH's O bonded to H and C; its own record has a doubt; its sort is unchecked against measurements. With a hole in every cell the work function is under 2 eV, so the species probably draws too many electrons.", "r²SCAN": -1.79, "RPBE": -1.98, "PBEsol": -1.81}, {"member": "bare cubic TaN(100), distorted", "note": "1s of O in EtOH, bonded to H and C, and to Ta of the surface; counted from free EtOH's O bonded to H and C; its own record has a doubt; its sort is unchecked against measurements. Here the slab is probably too thin or too distorted, so Ta's lines may be off by 0.8 eV, which can be most of a shift, and others are less sure.", "r²SCAN": -0.9, "RPBE": -1.08, "PBEsol": -0.89}], "agreement": {"margin": 0.1, "all methods": {"on_each_member's_sign": {"agree": 2, "disagree": 0}, "on_each_pair's_order": {"agree": 1, "disagree": 0}}, "RPBE against r²SCAN": {"on_each_member's_sign": {"agree": 2, "disagree": 0}, "on_each_pair's_order": {"agree": 1, "disagree": 0}, "mean_difference": -0.185, "mean_absolute_difference_as_percent_of_the_mean_size": 13.8, "mean_absolute_difference_in_changes_between_members_as_percent_of_their_mean_size": 1.1}, "PBEsol against r²SCAN": {"on_each_member's_sign": {"agree": 2, "disagree": 0}, "on_each_pair's_order": {"agree": 1, "disagree": 0}, "mean_difference": -0.005, "mean_absolute_difference_as_percent_of_the_mean_size": 1.1, "mean_absolute_difference_in_changes_between_members_as_percent_of_their_mean_size": 3.4}}}, {"quantity": "C 1s binding energy from the Fermi level, in eV", "methods_and_checks": ["Plane-wave PAW DFT in VASP 6.6.1, as the difference of total energies with and without a core hole, corrected on a surface for the hole's periodic images. Each functional takes the same structure, which r²SCAN+rVV10 in our DFT code relaxed, mostly from a learned potential's proposal. Each element's binding energies are tied to one measured line, so the functionals' agreement on their size shows little, and it's their changes between members that test them. The runs have a frozen core, and on our test molecules r²SCAN's 2p shifts of Al, Si, P and S were on average 6 to 7% larger than all-electron PySCF's, by up to 0.6 eV, and some metals' were off by as large a share or more. A small shift whose initial- and final-state parts nearly cancel can be off by a larger one. A member with unlike atoms of an element gives the sort that its note names. Unless the quantity names an element, that atom can be of another element from one member to the next, as the one that binds comes first. Outside metals each face has its own zero, its vacuum level, so a change of binding energy between faces includes that of their potentials, and spectra wouldn't show it as it stands. Members can differ in their site and coverage, and their own records have the known errors."], "members": [{"member": "bare TiN(100)", "note": "1s of C in EtOH, bonded to 2 H, O and C; its own record has a doubt; its sort is unchecked against measurements. With a hole in every cell the work function is under 2 eV, so the species probably draws too many electrons.", "r²SCAN": 287.97, "RPBE": 287.77, "PBEsol": 287.73}, {"member": "bare cubic TaN(100), distorted", "note": "1s of C in EtOH, bonded to 2 H, O and C; its own record has a doubt; its sort is unchecked against measurements. Here the slab is probably too thin or too distorted, so Ta's lines may be off by 0.8 eV, which can be most of a shift, and others are less sure. With a hole in every cell the work function is under 2 eV, so the species probably draws too many electrons.", "r²SCAN": 287.93, "RPBE": 287.75, "PBEsol": 287.66}], "agreement": {"margin": 0.1, "all methods": {"on_each_member's_sign": {"agree": 2, "disagree": 0}, "on_each_pair's_order": {"agree": 0, "disagree": 0, "too_close_to_tell": 1}}, "RPBE against r²SCAN": {"on_each_member's_sign": {"agree": 2, "disagree": 0}, "on_each_pair's_order": {"agree": 0, "disagree": 0, "too_close_to_tell": 1}, "mean_difference": -0.19, "mean_absolute_difference_as_percent_of_the_mean_size": 0.1, "mean_absolute_difference_in_changes_between_members_as_percent_of_their_mean_size": null}, "PBEsol against r²SCAN": {"on_each_member's_sign": {"agree": 2, "disagree": 0}, "on_each_pair's_order": {"agree": 0, "disagree": 0, "too_close_to_tell": 1}, "mean_difference": -0.255, "mean_absolute_difference_as_percent_of_the_mean_size": 0.1, "mean_absolute_difference_in_changes_between_members_as_percent_of_their_mean_size": null}}}, {"quantity": "shift from free EtOH's C bonded to 2 H, O and C, in eV", "methods_and_checks": ["Plane-wave PAW DFT in VASP 6.6.1, as the difference of total energies with and without a core hole, corrected on a surface for the hole's periodic images. Each functional takes the same structure, which r²SCAN+rVV10 in our DFT code relaxed, mostly from a learned potential's proposal. Each element's binding energies are tied to one measured line, so the functionals' agreement on their size shows little, and it's their changes between members that test them. The runs have a frozen core, and on our test molecules r²SCAN's 2p shifts of Al, Si, P and S were on average 6 to 7% larger than all-electron PySCF's, by up to 0.6 eV, and some metals' were off by as large a share or more. A small shift whose initial- and final-state parts nearly cancel can be off by a larger one. A member with unlike atoms of an element gives the sort that its note names. Unless the quantity names an element, that atom can be of another element from one member to the next, as the one that binds comes first. Outside metals each face has its own zero, its vacuum level, so a change of binding energy between faces includes that of their potentials, and spectra wouldn't show it as it stands. Members can differ in their site and coverage, and their own records have the known errors."], "members": [{"member": "bare TiN(100)", "note": "1s of C in EtOH, bonded to 2 H, O and C; counted from free EtOH's C bonded to 2 H, O and C; its own record has a doubt; its sort is unchecked against measurements. With a hole in every cell the work function is under 2 eV, so the species probably draws too many electrons.", "r²SCAN": -1.67, "RPBE": -1.86, "PBEsol": -1.72}, {"member": "bare cubic TaN(100), distorted", "note": "1s of C in EtOH, bonded to 2 H, O and C; counted from free EtOH's C bonded to 2 H, O and C; its own record has a doubt; its sort is unchecked against measurements. Here the slab is probably too thin or too distorted, so Ta's lines may be off by 0.8 eV, which can be most of a shift, and others are less sure. With a hole in every cell the work function is under 2 eV, so the species probably draws too many electrons.", "r²SCAN": -1.13, "RPBE": -1.33, "PBEsol": -1.21}], "agreement": {"margin": 0.1, "all methods": {"on_each_member's_sign": {"agree": 2, "disagree": 0}, "on_each_pair's_order": {"agree": 1, "disagree": 0}}, "RPBE against r²SCAN": {"on_each_member's_sign": {"agree": 2, "disagree": 0}, "on_each_pair's_order": {"agree": 1, "disagree": 0}, "mean_difference": -0.195, "mean_absolute_difference_as_percent_of_the_mean_size": 13.9, "mean_absolute_difference_in_changes_between_members_as_percent_of_their_mean_size": 1.9}, "PBEsol against r²SCAN": {"on_each_member's_sign": {"agree": 2, "disagree": 0}, "on_each_pair's_order": {"agree": 1, "disagree": 0}, "mean_difference": -0.065, "mean_absolute_difference_as_percent_of_the_mean_size": 4.6, "mean_absolute_difference_in_changes_between_members_as_percent_of_their_mean_size": 5.6}}}, {"quantity": "shift from free EtOH's C bonded to 3 H and C, in eV", "methods_and_checks": ["Plane-wave PAW DFT in VASP 6.6.1, as the difference of total energies with and without a core hole, corrected on a surface for the hole's periodic images. Each functional takes the same structure, which r²SCAN+rVV10 in our DFT code relaxed, mostly from a learned potential's proposal. Each element's binding energies are tied to one measured line, so the functionals' agreement on their size shows little, and it's their changes between members that test them. The runs have a frozen core, and on our test molecules r²SCAN's 2p shifts of Al, Si, P and S were on average 6 to 7% larger than all-electron PySCF's, by up to 0.6 eV, and some metals' were off by as large a share or more. A small shift whose initial- and final-state parts nearly cancel can be off by a larger one. A member with unlike atoms of an element gives the sort that its note names. Unless the quantity names an element, that atom can be of another element from one member to the next, as the one that binds comes first. Outside metals each face has its own zero, its vacuum level, so a change of binding energy between faces includes that of their potentials, and spectra wouldn't show it as it stands. Members can differ in their site and coverage, and their own records have the known errors."], "members": [{"member": "bare TiN(100)", "note": "1s of C in EtOH, bonded to 3 H and C; counted from free EtOH's C bonded to 3 H and C; its own record has a doubt; its sort is unchecked against measurements. With a hole in every cell the work function is under 2 eV, so the species probably draws too many electrons.", "r²SCAN": -1.54, "RPBE": -1.76, "PBEsol": -1.58}, {"member": "bare cubic TaN(100), distorted", "note": "1s of C in EtOH, bonded to 3 H and C; counted from free EtOH's C bonded to 3 H and C; its own record has a doubt; its sort is unchecked against measurements. Here the slab is probably too thin or too distorted, so Ta's lines may be off by 0.8 eV, which can be most of a shift, and others are less sure. With a hole in every cell the work function is under 2 eV, so the species probably draws too many electrons.", "r²SCAN": -0.97, "RPBE": -1.18, "PBEsol": -1.03}], "agreement": {"margin": 0.1, "all methods": {"on_each_member's_sign": {"agree": 2, "disagree": 0}, "on_each_pair's_order": {"agree": 1, "disagree": 0}}, "RPBE against r²SCAN": {"on_each_member's_sign": {"agree": 2, "disagree": 0}, "on_each_pair's_order": {"agree": 1, "disagree": 0}, "mean_difference": -0.215, "mean_absolute_difference_as_percent_of_the_mean_size": 17.1, "mean_absolute_difference_in_changes_between_members_as_percent_of_their_mean_size": 1.8}, "PBEsol against r²SCAN": {"on_each_member's_sign": {"agree": 2, "disagree": 0}, "on_each_pair's_order": {"agree": 1, "disagree": 0}, "mean_difference": -0.05, "mean_absolute_difference_as_percent_of_the_mean_size": 4.0, "mean_absolute_difference_in_changes_between_members_as_percent_of_their_mean_size": 3.5}}}, {"quantity": "shift from the substrate's own line, of a surface atom that the species has changed, in eV", "methods_and_checks": ["Plane-wave PAW DFT in VASP 6.6.1, as the difference of total energies with and without a core hole, corrected on a surface for the hole's periodic images. Each functional takes the same structure, which r²SCAN+rVV10 in our DFT code relaxed, mostly from a learned potential's proposal. Each element's binding energies are tied to one measured line, so the functionals' agreement on their size shows little, and it's their changes between members that test them. The runs have a frozen core, and on our test molecules r²SCAN's 2p shifts of Al, Si, P and S were on average 6 to 7% larger than all-electron PySCF's, by up to 0.6 eV, and some metals' were off by as large a share or more. A small shift whose initial- and final-state parts nearly cancel can be off by a larger one. A member with unlike atoms of an element gives the sort that its note names. Unless the quantity names an element, that atom can be of another element from one member to the next, as the one that binds comes first. Outside metals each face has its own zero, its vacuum level, so a change of binding energy between faces includes that of their potentials, and spectra wouldn't show it as it stands. Members can differ in their site and coverage, and their own records have the known errors."], "members": [{"member": "bare TiN(100)", "note": "2p3/2 of surface Ti bonded to 5 N, and to O of the species; its sort is unchecked against measurements", "r²SCAN": 0.16, "RPBE": 0.13, "PBEsol": 0.13}, {"member": "bare cubic TaN(100), distorted", "note": "4f7/2 of surface Ta bonded to 5 N, and to O of the species; its own record has a doubt; its sort is unchecked against measurements. Here the slab is probably too thin or too distorted, so Ta's lines may be off by 0.8 eV, which can be most of a shift, and others are less sure.", "r²SCAN": -0.07, "RPBE": -0.1, "PBEsol": -0.11}], "agreement": {"margin": 0.1, "all methods": {"on_each_member's_sign": {"agree": 1, "disagree": 0, "too_close_to_tell": 1}, "on_each_pair's_order": {"agree": 1, "disagree": 0}}, "RPBE against r²SCAN": {"on_each_member's_sign": {"agree": 1, "disagree": 0, "too_close_to_tell": 1}, "on_each_pair's_order": {"agree": 1, "disagree": 0}, "mean_difference": -0.03, "mean_absolute_difference_as_percent_of_the_mean_size": 26.1, "mean_absolute_difference_in_changes_between_members_as_percent_of_their_mean_size": 0.0}, "PBEsol against r²SCAN": {"on_each_member's_sign": {"agree": 1, "disagree": 0, "too_close_to_tell": 1}, "on_each_pair's_order": {"agree": 1, "disagree": 0}, "mean_difference": -0.035, "mean_absolute_difference_as_percent_of_the_mean_size": 30.4, "mean_absolute_difference_in_changes_between_members_as_percent_of_their_mean_size": 4.3}}}]}